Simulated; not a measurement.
{"formula": "Au4Br3Cl", "space_group": "Cmm2", "property": "Mössbauer parameters", "of": {"nucleus": "197Au"}, "method": {"name": "r²SCAN+rVV10", "program": "dft", "known_error": "Those of linear gold(I) were 11 to 38% too small, and those of square-planar gold(III) up to 1.9 mm/s off, most of all where the measured one is near zero."}, "notes": ["Spin–orbit coupling is left out, which can move the gradients at and beside Au. In our tests it moved some heavy elements' by next to nothing, and Bi's in Bi₂Se₃ by over half.", "The remaining notes are on the crystal's structure and ground state.", "In our tests on compounds of Rh, Ir, Pd, Pt or Au with oxygen or a halogen, the gap in r²SCAN+rVV10 was typically 30 to 50% narrower than HSE06's, which may itself be too wide."], "structure": {"cell": {"a": 5.888, "b": 5.912, "c": 12.176}, "sites": [["Au", "4d", 0.2505, 0, 0], ["Au", "4e", 0, 0.2503, 0.4865], ["Br", "2a", 0, 0, 0.163], ["Br", "2a", 0, 0, 0.6481], ["Br", "2b", 0, 0.5, 0.8361], ["Cl", "2b", 0, 0.5, 0.3357]], "relaxed_in": "r²SCAN+rVV10", "starting_structure": "a calculated one from the Open Quantum Materials Database"}, "values": {"sites": {"Au1": {"isomer_shift_mm_per_s": null, "quadrupole_splitting_mm_per_s": -2.63, "Vzz_1e21_V_per_m2": -24.2, "asymmetry": 0.41, "Vzz_axis": "towards a neighbouring Br"}, "Au2": {"isomer_shift_mm_per_s": null, "quadrupole_splitting_mm_per_s": -2.73, "Vzz_1e21_V_per_m2": -24.9, "asymmetry": 0.46, "Vzz_axis": "along its bonds to Br and Cl"}}}, "ground_state": {"method": "r²SCAN+rVV10", "program": "dft", "energy_above_hull_meV_per_atom": 12, "magnetic_order": "none"}, "notes_on_the_results": {"notes": ["The parameters are for atoms at rest. Velocities are for the γ ray of 77.3 keV. The splitting has the sign of eQVzz, for the ground level's tabulated quadrupole moment Q of +547 mb (Stone, IAEA, INDC(NDS)-0833, 2021). A site's number counts its element's sites in the structure's order.", "At Au1 the isomer shift comes out as −0.89 mm/s.", "At Au2 the isomer shift comes out as −0.89 mm/s.", "By Löwdin's projections in the DFT code, Au1's d orbitals hold 9.75 electrons, and dxy + dx²−y² − (dxz + dyz)/2 − dz² is +0.17, with z along the axis of Vzz; Au2's d orbitals hold 9.73 electrons, and dxy + dx²−y² − (dxz + dyz)/2 − dz² is +0.19, with z along the axis of Vzz. These counts move charge from anions to cations, so they compare only between sites with like neighbours, and to about 0.03 electron. A positive imbalance makes Vzz more positive, but uneven p orbitals, which aren't counted, often outweigh it.", "The isomer shift is against a source in Pt, from the density at the nucleus by a straight line that is fitted to the measured shifts of 12 sites. It misses those by nearly a fifth of their range, so the shift isn't given as a value."]}, "run_times": {"this_property": ["r²SCAN+rVV10 single point with electric field gradients (8 atoms, 196 k-points): 39 s on 4 vCPUs (Intel Xeon).", "r²SCAN+rVV10 single point (8 atoms, 196 k-points): 20 s on 4 vCPUs (AMD EPYC).", "Together these used 3.9 vCPU-minutes."]}}